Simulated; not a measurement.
{"formula": "CuGaO2", "space_group": "R-3m", "property": "relaxed structure and formation energy", "method": {"name": "r²SCAN", "program": "dft", "known_error": "On oxides and halides in our tests, it missed measured formation enthalpies by 0.07 eV per atom and volumes by 1% on average. Its competing phases and elements may have used one too. Put on one zero, their energies agreed within 0.13 meV per atom in nine of ten, but about one magnetic run in fifty ended in another state."}, "notes": ["A learned potential took the relaxation's first steps, and DFT finished it. No distortion of lower symmetry was looked for, except any that an order of spins or orbitals brings, so the crystal may be unstable against one.", "The hull is built from a list of measured and predicted phases of these elements, in the same method. Most of those were relaxed by a learned potential and then loosely by DFT, which in a few left the potential's cell as it was.", "In our tests the cohesive energies of 22 transition metals missed by 0.4 eV per atom on average, and a compound carries its elements' errors in proportion.", "The formation energy is relative to fcc Cu, α-Ga and O₂ molecules.", "r²SCAN binds monovalent Cu in oxides too weakly against divalent Cu and the metal, by about 0.1 eV for each Cu atom in our test against measurement. So it makes Cu₂O unstable against CuO and Cu, though the real one is stable.", "r²SCAN puts Cu's and Ag's filled d levels too high, so such a compound's gap is typically 0.8 to 1.5 eV too narrow, and can close."], "structure": {"cell": {"a": 2.966, "c": 17.149}, "sites": [["Cu", "3a", 0, 0, 0], ["Ga", "3b", 0, 0, 0.5], ["O", "6c", 0, 0, 0.1079]], "relaxed_in": "r²SCAN", "before_relaxation": {"source": "a calculated one from the Materials Project", "space_group": "R-3m", "cell": {"a": 2.971, "c": 17.187}, "sites": [["Cu", "3a", 0, 0, 0], ["Ga", "3b", 0, 0, 0.5], ["O", "6c", 0, 0, 0.1078]]}}, "values": {"formation_energy_eV_per_atom": -1.509, "energy_above_hull_meV_per_atom": 0, "cohesive_energy_eV_per_atom": 4.61, "band_gap_eV": 1.3, "gap_is_direct": false, "least_direct_gap_eV": 2.19, "density_g_per_cm3": 6.3, "volume_Å3_per_atom": 10.89, "magnetic_order": "none", "dimensions_of_bonding": 3, "is_polar": false, "nearest_neighbours_Å": {"Cu–O": 1.85, "Ga–O": 1.99}, "neighbours": {"Cu": "2 O at 1.85 Å (180° apart)", "Ga": "6 O at 1.99 Å [GaO₆ octahedron, angles 83 to 97°]", "O": "1 Cu at 1.85 Å and 3 Ga at 1.99 Å"}, "shortest_distances_of_other_pairs_Å": {"Cu–Cu": 2.97, "Ga–Ga": 2.97, "Cu–Ga": 3.33}, "lowest_mixture_of_other_formulas": [{"formula": "Ga2O3", "space_group": "C2/m", "share_of_atoms": 0.625, "formation_energy_eV_per_atom": -2.087, "structure_is_from": "the Materials Project"}, {"formula": "CuO", "space_group": "C2/c", "share_of_atoms": 0.25, "formation_energy_eV_per_atom": -0.771, "structure_is_from": "the Materials Project"}, {"formula": "Cu", "share_of_atoms": 0.125}], "energy_above_that_mixture_meV_per_atom": -12}, "measured": ["The measured bulk modulus is 202 ± 15 GPa, by x-ray diffraction under pressure (quoted by Garg et al., arXiv:1409.3333, 2014).", "The measured highest Raman-active phonon that isn't an LO mode is 729 cm⁻¹, by Raman scattering (quoted by Salke et al., Vibrational Spectroscopy, 2015).", "Measured: band gap 2.55 eV (powder, optical absorption).", "Measured on GaCuO2 (Pna21): band gap 1.47 eV (powder, diffuse reflectance absorption edge).", "Measured: density 6.034 g/cm³ (X-ray).", "Measured on GaCuO2 (Pna21): optical gap 1.47 eV (at an unstated temperature, by diffuse reflectance, on a powder).", "Measured: volume 11.32 Å³/atom (diffraction)."], "notes_on_the_results": {"notes": ["Through its 6 O, Ga shares edges with 6 Ga. That count leaves out Cu.", "Another structure of this formula, one from the Materials Project in space group P6_3/mmc, is level with the crystal, and has nearly the same volume.", "The relaxed crystal is itself among the listed phases, one from the Materials Project, and the Materials Project or the COD lists a sample in its space group.", "No moments survive from a start with parallel spins.", "The band gap is indirect, from a point near k = (0.14, 0.43, 1) to Γ. The least direct gap lies at Γ. Here k is in the reciprocal axes of the conventional cell."]}, "run_times": {"relaxation_and_ground_state": ["The learned potential PET-MAD, first guess at the structure, which DFT may not use (4 atoms): 10 s on 4 vCPUs (AMD EPYC).", "r²SCAN single point, 2 runs (4 atoms): 4 s (256 k-points, spin-polarised) and 4 s (1,323 k-points) on 4 vCPUs (AMD EPYC).", "r²SCAN relaxation (4 atoms, 256 k-points, 5 steps): 4 s on 4 vCPUs (AMD EPYC).", "r²SCAN single point with band energies, 2 runs (4 atoms, 256 k-points): 3 s (bands at 25 k-points) and 4 s (bands at 155 k-points) on 4 vCPUs (AMD EPYC).", "Together these used 1.9 vCPU-minutes."]}}